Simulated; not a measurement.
{"formula": "Cs5Cd2Tl11", "space_group": "Amm2", "property": "surface energy and work function", "of": {"face": "(0 1 0)", "termination": "half a plane of Cs, with half a plane of Cs at 2.17 Å and 2 Tl at 2.83 Å beneath it as cut"}, "method": {"name": "r²SCAN on a slab", "program": "dft", "known_error": "In our r²SCAN tests, work functions were 0.2 eV too low on average and up to 0.7 (37 faces of 16 crystals), and five elements' mean surface energies within 21% of measurement; compounds' are untested."}, "notes": ["The surface stress is rough: in our test on one face of a metal, it went from 0.8 to 1.9 N/m with the mesh and the thickness.", "The cut isn't flat, but goes round some atoms.", "The cut breaks 20.8 Cs–Tl (3.94 to 4.19 Å) and 10.4 Cs–Cs (4.64 to 4.83 Å) bonds per nm², for the two new faces together.", "The slab is bare and stoichiometric. A learned potential (PET-OMat) chose its cut and starting positions, from which r²SCAN relaxed it, with its middle held. A reconstruction may have been missed, and no other thickness was tried.", "The values leave out spin–orbit coupling."], "caution": "Some of these results are doubtful; see the notes after them.", "structure": {"cell": {"a": 5.723, "b": 18.333, "c": 13.432}, "sites": [["Cs", "2a", 0, 0, 0], ["Cs", "4d", 0, 0.1904, 0.2147], ["Cs", "4e", 0.5, 0.1913, 0.925], ["Cd", "4c", 0.2501, 0, 0.5698], ["Tl", "2a", 0, 0, 0.3518], ["Tl", "2b", 0.5, 0, 0.205], ["Tl", "2b", 0.5, 0, 0.7904], ["Tl", "4d", 0, 0.0958, 0.7417], ["Tl", "4d", 0, 0.155, 0.5003], ["Tl", "4e", 0.5, 0.0993, 0.3936], ["Tl", "4e", 0.5, 0.1533, 0.6353]], "relaxed_in": "r²SCAN", "starting_structure": "a calculated one from the Materials Project", "slab": {"atoms": 36, "thickness_A": 18.3, "surface_cell": {"a": 5.72, "b": 13.43, "gamma": 90.0}}}, "values": {"surface_energy_J_per_m2": 0.26, "work_function_eV": 1.68, "tensile_surface_stress_averaged_over_directions_N_per_m": 0.2, "outer_atoms_move_out_from_slab_middle_A": {"Cs": -0.02}}, "ground_state": {"method": "r²SCAN", "program": "dft", "energy_above_hull_meV_per_atom": 0, "magnetic_order": "none"}, "notes_on_the_results": {"notes": ["The atoms of so soft a crystal can stay where the learned potential left them, with forces under the limit, so the outer atoms' moves are unsure.", "Another cut of this face gives 0.23 J/m²."]}, "run_times": {"this_property": ["The learned potential PET-OMat, first guess at the structure, which DFT may not use (18 atoms): 7 s on 4 vCPUs (AMD EPYC).", "The learned potential PET-OMat, screening and relaxations of candidate slabs, 3 runs (at most 112 atoms): from 65 s (1 face) to 6.1 min (12 faces) on 16 vCPUs, summing to 8.7 min.", "r²SCAN relaxation in a fixed cell, 6 runs (cell with vacuum): from 67 s (18 atoms, 28 k-points, 5 steps) to 3.7 min (36 atoms, 21 k-points, 5 steps) on 16 vCPUs, summing to 12 min.", "r²SCAN single point, 10 runs: from 42 s (18 atoms, 50 k-points, cell with vacuum) to 3.6 min (36 atoms, 150 k-points) on 16 vCPUs, summing to 18 min.", "Together these used 10 vCPU-hours.", "These runs were for 6 cuts of its faces together."]}}